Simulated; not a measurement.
{"formula": "Sn2O(PO4)2", "space_group": "Pnma", "property": "Bader charges", "method": {"name": "r²SCAN, with Bader's analysis of the density", "program": "our DFT code", "known_error": "In our tests on over 100 crystals, our DFT code's and VASP's mean charges of an element differed by 0.01 e in the median, and by about 0.3 e at most, in perchlorates, where our DFT code's match a calculation with all the electrons."}, "notes": ["Sites are numbered by element in the order of the structure's list, and are given only where an element's atoms differ by 0.05 e or more.", "A Bader charge is not an oxidation state: in a salt it's usually smaller, and in an alloy it also counts how the atoms share the space.", "Our own script averages the atoms' charges, and gives any maximum of the density on a bond between two like atoms of a non-metal or metalloid to those atoms.", "The values leave out spin–orbit coupling.", "The remaining notes are on the crystal's structure and ground state.", "The gap in r²SCAN is typically 20 to 30% too narrow, by our tests."], "structure": {"cell": {"a": 14.287, "b": 6.517, "c": 7.948}, "sites": [["Sn", "4a", 0, 0, 0], ["Sn", "4c", 0.1233, 0.25, 0.3536], ["P", "4c", 0.306, 0.25, 0.4183], ["P", "4c", 0.4406, 0.25, 0.8507], ["O", "4c", 0.0095, 0.25, 0.5058], ["O", "4c", 0.0408, 0.25, 0.1425], ["O", "4c", 0.2223, 0.25, 0.5424], ["O", "4c", 0.2559, 0.25, 0.2459], ["O", "4c", 0.4977, 0.25, 0.6765], ["O", "8d", 0.1202, 0.5605, 0.3455], ["O", "8d", 0.1332, 0.556, 0.9409]], "relaxed_in": "r²SCAN", "starting_structure": "a calculated one from the Materials Project"}, "values": {"mean_charges_e": {"Sn": 2.7, "P": 3.89, "O": -1.46}, "charges_of_unlike_sites_e": {"Sn1": 2.66, "Sn2": 2.73, "O1": -1.53, "O2": -1.29, "O3": -1.45, "O4": -1.46, "O5": -1.48, "O6": -1.51, "O7": -1.47}, "mean_basin_volumes_Å3": {"Sn": 9.9, "P": 2.8, "O": 16.6}}, "ground_state": {"method": "r²SCAN", "program": "our DFT code", "energy_above_hull_meV_per_atom": 74, "magnetic_order": "none"}, "notes_on_the_results": {"notes": ["The basins leave out 5% of the cell, where the density is under 0.001 electrons per bohr³."]}, "run_times": {"this_property": ["Our DFT code, r²SCAN single point with Bader charges (52 atoms, 60 k-points): 65 s on 16 vCPUs (Intel Xeon)."]}}